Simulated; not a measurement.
{"formula": "Ce2Th2Te7", "space_group": "Cm", "property": "band gap", "method": {"name": "HSE06, without phonons or spin–orbit coupling", "program": "dft", "known_error": "We have no test on such magnets, and in our tests on 44 magnetic insulators of 3d metals HSE06 missed the measured gap by 0.7 eV on average."}, "notes": ["The least direct gap is taken within one spin.", "Spin–orbit coupling, which is left out, may narrow or close this gap.", "In our tests on 257 tellurides, it took 0.2 eV off the gap in the median, and up to 0.6.", "HSE06 with spin–orbit coupling isn't set up here for magnets.", "Coordinates of k are in the reciprocal axes of the conventional cell.", "The remaining notes are on the crystal's structure and ground state.", "r²SCAN leaves the 4f electron of trivalent Ce at the Fermi level, which can make an insulator a metal. A partly filled 4f shell has several states in r²SCAN, and a calculation can end in one that is up to 0.1 eV per atom above the lowest.", "r²SCAN+rVV10 can give a metal moments that are too large, or that the real one lacks, and can choose the wrong order."], "caution": "The crystal's structure or ground state is in some doubt; see the notes after the results.", "structure": {"cell": {"a": 18.759, "b": 4.479, "c": 9.913, "beta": 120.29}, "sites": [["Ce", "2a", 0, 0, 0], ["Ce", "2a", 0.4729, 0, 0.4631], ["Th", "2a", 0.2323, 0, 0.4687], ["Th", "2a", 0.73, 0, 0.9177], ["Te", "2a", 0.1236, 0, 0.6377], ["Te", "2a", 0.2191, 0, 0.1378], ["Te", "2a", 0.3401, 0, 0.8531], ["Te", "2a", 0.5443, 0, 0.8338], ["Te", "2a", 0.5944, 0, 0.2927], ["Te", "2a", 0.8642, 0, 0.5472], ["Te", "2a", 0.9099, 0, 0.2057]], "relaxed_in": "r²SCAN+rVV10", "starting_structure": "a calculated one from the Alexandria database"}, "values": {"band_gap_eV": 0.07, "gap_type": "between opposite spins", "valence_top_at": "Γ", "conduction_bottom_at": "zone-boundary point k = (1, 0, 0)", "least_direct_gap_eV": 0.35, "least_direct_gap_at": "Γ", "band_gap_with_spin_orbit_eV": null}, "ground_state": {"method": "r²SCAN+rVV10", "program": "dft", "energy_above_hull_meV_per_atom": 13, "band_gap_eV": 0.0, "band_gap_with_spin_orbit_eV": 0.0, "magnetic_order": "ferrimagnetic", "kind_of_order_is_decided_in_this_method": false}, "notes_on_the_results": {"notes": ["The valence top is in the spin of the positive moments, and the conduction bottom in the other.", "The remaining notes are on the crystal's structure and ground state.", "The crystal's relaxation began in space group Imm2 with 11 atoms in the primitive cell, and didn't keep that symmetry.", "The magnetic order is undecided, since the lowest states are too close to rank with confidence. Its opposed Ce moments are equal, as in an antiferromagnet, and it counts as ferrimagnetic only because no symmetry relates their sites.", "The ground state's bands, in r²SCAN+rVV10, touch or overlap only slightly, and that functional can close a real gap."]}, "run_times": {"this_property": ["HSE06 single point with band energies, 4 runs (11 atoms, 48 k-points, spin-polarised): from 75 min (bands at 7 k-points) to 97 min (bands at 6 k-points) on 32 vCPUs (Intel Xeon), summing to 5.5 h.", "PBEsol+U single point, 2 runs (11 atoms, 12 k-points, spin-polarised): 41 s to 2.0 min each on 4 vCPUs (Intel Xeon).", "PBEsol+U single point (11 atoms, 12 k-points, spin-polarised): 2.1 min on 16 vCPUs (Intel Xeon).", "PBEsol+U search for the lowest filling of the orbitals (11 atoms, 12 k-points, spin-polarised, light settings): 3.6 min on 4 vCPUs (Intel Xeon).", "Together these used 175 vCPU-hours."]}}